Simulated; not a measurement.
{"formula": "EuAl2O(BO3)2", "space_group": "R32", "property": "Bader charges", "method": {"name": "r²SCAN, with Bader's analysis of the density", "program": "our DFT code", "known_error": "In our tests on over 100 crystals, our DFT code's and VASP's mean charges of an element differed by 0.01 e in the median, and by about 0.3 e at most, in perchlorates, where our DFT code's match a calculation with all the electrons."}, "notes": ["A Bader charge is not an oxidation state: in a salt it's usually smaller, and in an alloy it also counts how the atoms share the space.", "Our own script averages the atoms' charges, and gives any maximum of the density on a bond between two like atoms of a non-metal or metalloid to those atoms.", "The remaining notes are on the crystal's structure and ground state.", "r²SCAN can make the volume of a compound of divalent Eu 5% too small.", "r²SCAN puts europium's filled 4f states too high, so the real gap may be much wider than r²SCAN's.", "r²SCAN can choose the wrong magnetic order, or give one to a crystal that really has none."], "caution": "The crystal's structure or ground state is in some doubt; see the notes after the results.", "values": {"mean_charges_e": {"Eu": 1.66, "Al": 2.58, "B": 2.43, "O": -1.67}, "mean_basin_volumes_Å3": {"Eu": 18.6, "Al": 3.6, "B": 1.6, "O": 18.0}}, "structure": {"cell": {"a": 4.9, "c": 24.077}, "sites": [["Eu", "3a", 0, 0, 0], ["Al", "6c", 0, 0, 0.4303], ["B", "6c", 0, 0, 0.2653], ["O", "3b", 0, 0, 0.5], ["O", "18f", 0.0295, 0.4201, 0.9342]], "relaxed_in": "r²SCAN", "starting_structure": "a calculated one, made by putting other elements into a structure from the Materials Project or the Crystallography Open Database and relaxing it with the learned potential PET-OMat"}, "ground_state": {"method": "r²SCAN", "program": "our DFT code", "energy_above_hull_meV_per_atom": 27, "magnetic_order": "ferromagnetic", "kind_of_order_is_decided_in_this_method": false}, "notes_on_the_results": {"notes": ["The basins leave out 7% of the cell, where the density is under 0.001 electrons per bohr³.", "The remaining notes are on the crystal's structure and ground state.", "The magnetic order is undecided, since the lowest states are too close to rank with confidence.", "The gap depends on the order: in r²SCAN and on the same k-points, another state, with opposed spins and no net moment, has a gap that is 0.05 eV wider."]}, "run_times": {"this_property": ["Our DFT code, r²SCAN single point with Bader charges (12 atoms, 256 k-points, spin-polarised): 88 s on 4 vCPUs (Intel Xeon)."]}}